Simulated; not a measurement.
{"formula": "La3YAu4", "space_group": "P4/mmm", "property": "electric field gradients and quadrupole couplings", "method": {"name": "r²SCAN", "program": "dft", "known_error": "These runs use's own PAW data, which differ from the ground state's."}, "notes": ["The gradients are for atoms at rest. Vzz is the tensor's principal value of largest size. A coupling is the size of eQVzz/h, for the isotope's tabulated quadrupole moment Q (Stone, IAEA, INDC(NDS)-0833, 2021). A site's number counts its element's sites in the structure's order.", "Spin–orbit coupling is left out, which can move the gradients at and beside Au. In our tests it moved some heavy elements' by next to nothing, and Bi's in Bi₂Se₃ by over half."], "caution": "Some of these results are doubtful; see the notes after them.", "structure": {"cell": {"a": 3.706, "c": 15.04}, "sites": [["La", "1a", 0, 0, 0], ["La", "2g", 0, 0, 0.256], ["Y", "1b", 0, 0, 0.5], ["Au", "2h", 0.5, 0.5, 0.1272], ["Au", "2h", 0.5, 0.5, 0.391]], "relaxed_in": "r²SCAN", "starting_structure": "a calculated one from the Alexandria database"}, "values": {"sites": {"La1": {"Vzz_1e21_V_per_m2": -2.11, "asymmetry": 0.0, "isotope": "139La", "quadrupole_coupling_size_MHz": 10.5, "highest_NQR_line_MHz": 2.25}, "La2": {"Vzz_1e21_V_per_m2": -3.81, "asymmetry": 0.0, "isotope": "139La", "quadrupole_coupling_size_MHz": 19.0, "highest_NQR_line_MHz": 4.07}, "Y": {"Vzz_1e21_V_per_m2": 2.97, "asymmetry": 0.0}, "Au1": {"Vzz_1e21_V_per_m2": -0.71, "asymmetry": 0.0, "Vzz_axis": "along c", "isotope": "197Au", "quadrupole_coupling_size_MHz": 9.42, "highest_NQR_line_MHz": 4.71}, "Au2": {"Vzz_1e21_V_per_m2": -3.57, "asymmetry": 0.0, "Vzz_axis": "along c (towards a neighbouring Au)", "isotope": "197Au", "quadrupole_coupling_size_MHz": 47.2, "highest_NQR_line_MHz": 23.6}}}, "ground_state": {"method": "r²SCAN", "program": "dft", "energy_above_hull_meV_per_atom": 63, "magnetic_order": "none"}, "notes_on_the_results": {"notes": ["At Au1, a coarser mesh of k-points changes the gradient by 16%.", "At Au2, a coarser mesh of k-points changes the gradient by 10%.", "By Löwdin's projections in the DFT code, Au1's d orbitals hold 9.59 electrons, and dxy + dx²−y² − (dxz + dyz)/2 − dz² is +0.01, with z along the axis of Vzz; Au2's d orbitals hold 9.60 electrons, and dxy + dx²−y² − (dxz + dyz)/2 − dz² is 0.00, with z along the axis of Vzz. These counts move charge from anions to cations, so they compare only between sites with like neighbours, and to about 0.03 electron. A positive imbalance makes Vzz more positive, but uneven p orbitals, which aren't counted, often outweigh it.", "The gradient at Au1 and Au2 is less sure than the known error says. Those of linear gold(I) were 11 to 38% too small, and those of square-planar gold(III) up to 1.9 mm/s off, most of all where the measured one is near zero.", "At La1, La2 and Y, a coarser mesh of k-points may change the gradient by up to a quarter, or by 0.04 × 10²¹ V/m² where it is small."]}, "run_times": {"this_property": ["r²SCAN single point with electric field gradients (8 atoms, 1,936 k-points): 5.2 min on 4 vCPUs (Intel Xeon).", "r²SCAN single point with electric field gradients on a coarser k-mesh as a check (8 atoms, 864 k-points): 32 s on 4 vCPUs (Intel Xeon).", "r²SCAN single point (8 atoms, 484 k-points): 41 s on 4 vCPUs (Intel Xeon).", "Together these used 26 vCPU-minutes."]}}